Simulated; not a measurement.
{"formula": "LaCuSi", "space_group": "P-6m2", "property": "electric field gradients and quadrupole couplings", "method": {"name": "r²SCAN", "program": "dft", "known_error": "In our tests on 74 crystals, 83 quadrupole couplings of various elements lay typically 10% from the measured ones, and within 25% four times in five, though small ones can be far off."}, "notes": ["The gradients are for atoms at rest. Vzz is the tensor's principal value of largest size. A coupling is the size of eQVzz/h, for the isotope's tabulated quadrupole moment Q (Stone, IAEA, INDC(NDS)-0833, 2021)."], "caution": "Some of these results are doubtful; see the notes after them.", "values": {"sites": {"La": {"Vzz_1e21_V_per_m2": -9.11, "asymmetry": 0.0, "isotope": "139La", "quadrupole_coupling_size_MHz": 45.4, "highest_NQR_line_MHz": 9.72}, "Cu": {"Vzz_1e21_V_per_m2": 9.83, "asymmetry": 0.0, "Vzz_axis": "along c", "isotope": "63Cu", "quadrupole_coupling_size_MHz": 52.3, "highest_NQR_line_MHz": 26.1}, "Si": {"Vzz_1e21_V_per_m2": -0.19, "asymmetry": 0.0}}}, "structure": {"cell": {"a": 4.173, "c": 4.263}, "sites": [["La", "1a", 0, 0, 0], ["Cu", "1d", "1/3", "2/3", 0.5], ["Si", "1f", "2/3", "1/3", 0.5]], "relaxed_in": "r²SCAN", "starting_structure": "a calculated one from the Materials Project"}, "ground_state": {"method": "r²SCAN", "program": "dft", "energy_above_hull_meV_per_atom": 12, "magnetic_order": "none"}, "notes_on_the_results": {"notes": ["By Löwdin's projections, Cu's d orbitals hold 9.68 electrons, and dxy + dx²−y² − (dxz + dyz)/2 − dz² is −0.03, with z along the axis of Vzz. These counts move charge from anions to cations, so they compare only between sites with like neighbours, and to about 0.03 electron. A positive imbalance makes Vzz more positive, but uneven p orbitals, which aren't counted, often outweigh it.", "At La and Si, a coarser mesh of k-points may change the gradient by up to a quarter, or by 0.04 × 10²¹ V/m² where it is small.", "The remaining notes are on the crystal's structure and ground state.", "The crystal lies 12 meV per atom above another structure of this formula, a measured one (COD 1542213) in space group P6_3/mmc."]}, "run_times": {"this_property": ["r²SCAN single point with electric field gradients (3 atoms, 18,954 k-points): 15 s on 16 vCPUs (AMD EPYC).", "r²SCAN single point with electric field gradients (3 atoms, 7,600 k-points): 26 s on 4 vCPUs (AMD EPYC).", "r²SCAN single point (3 atoms, 16×16×16 k-mesh): 19 s on 4 vCPUs (AMD EPYC).", "Together these used 7.0 vCPU-minutes."]}}